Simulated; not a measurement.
{"formula": "Mn5As", "space_group": "C2/m", "property": "orbital make-up of the electronic states", "method": {"name": "r²SCAN, with Löwdin's projections of the states", "program": "our DFT code", "known_error": "In our tests on 61 crystals, our DFT code and VASP agreed within 0.05 eV on a centre and 1 point on a share nine times in ten, but another choice of orbitals often changes a share by 10 to 60% of itself, and typically moves a centre by 0.1 eV, or by 0.3 for an early metal's d and 0.7 for a metal's p."}, "notes": ["Our DFT code projects the states on free atoms' orbitals, made orthogonal by Löwdin's method, and our own script averages over energy, so counts and shares are approximate.", "A shell's centre is the mean energy of the middle 80% of its filled states, over all its element's atoms, and its marks are the means around their 10% and 90% points. Its count includes its share of the bonds, so a formally empty shell has one too.", "Energies are from the Fermi level, and states are counted down to −12 eV, or −17 for As 4s and As 4p. A shell may have gaps between its marks, so its centre is a mean and needn't be a level. Weight in a distant band can pull a mark far out, and the centre too.", "Densities of states are of both spins, and are converged to about 5%, except beside narrow peaks and in dips. Those at the Fermi level are averaged over about 0.1 eV, so beside a steep edge they take in its tail.", "The rest of the states lies in shells that aren't named, such as most elements' outer s, or in no orbital, as between the atoms. Most metals' empty p shells aren't projected on, so their neighbours' counts and shares take in part of that weight.", "The remaining notes are on the crystal's structure and ground state.", "r²SCAN can give a metal moments that are too large, or that the real one lacks, and can choose the wrong order.", "r²SCAN's large moments on Mn made several metals' volumes over 5% too large in our tests."], "values": {"filled_shells": {"Mn 3d": {"electrons_per_atom": 5.7, "centre_eV": -3.1, "lower_mark_eV": -4.7, "upper_mark_eV": -1.0}, "As 4s": {"electrons_per_atom": 1.7, "centre_eV": -12.27, "lower_mark_eV": -13.1, "upper_mark_eV": -5.7}, "As 4p": {"electrons_per_atom": 4.1, "centre_eV": -4.81, "lower_mark_eV": -7.0, "upper_mark_eV": -1.5}}, "states_at_the_fermi_level_per_eV_per_atom": 0.59, "mean_states_per_eV_per_atom_in_ranges_from_the_fermi_level": {"−1.5 to 0 eV": 0.63, "−0.3 to 0 eV": 0.73, "0 to 0.3 eV": 0.67, "0 to 1.5 eV": 0.96}, "shares_at_the_fermi_level_percent": {"Mn 3d": 78, "As 4p": 3, "the rest": 18}, "states_at_the_fermi_level_per_eV_per_atom_of_its_element": {"Mn 3d": 0.56, "As 4s": 0.009, "As 4p": 0.12}}, "structure": {"cell": {"a": 8.767, "b": 3.745, "c": 5.603, "beta": 111.44}, "sites": [["Mn", "2a", 0, 0, 0], ["Mn", "4i", 0.3384, 0, 0.1571], ["Mn", "4i", 0.3285, 0, 0.6606], ["As", "2c", 0, 0, 0.5]], "relaxed_in": "r²SCAN", "starting_structure": "a calculated one from the Alexandria database"}, "ground_state": {"method": "r²SCAN", "program": "our DFT code", "energy_above_hull_meV_per_atom": 81, "magnetic_order": "antiferromagnetic"}, "notes_on_the_results": {"notes": ["Within 1.5 eV of the Fermi level the density of states, per eV and atom and averaged over about 0.1 eV, is highest (1.33) at +1.45 eV. Within 1.5 eV of the Fermi level it is lowest (0.46) at −0.40 eV."]}, "run_times": {"this_property": ["Our DFT code, r²SCAN single point with density of states (12 atoms, 350 k-points, 1,728-point k-mesh for the density of states, spin-polarised): 2.9 min on 16 vCPUs (Intel Xeon)."]}}